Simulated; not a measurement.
{"material": "amorphous SiO₂/largely crystalline HfO₂ with an oxide layer of 75% Mg and 25% Ge", "family": "dipole layers between amorphous silica and largely crystalline hafnia", "design": {"dopant": "Ge", "codopant": "Mg", "share": 75}, "added_cations_1e14_per_cm2": {"Ge": 1.81, "Mg": 5.44}, "method": "Learned potentials made this structure. NEP89 quenched the two films, and PET-MAD relaxed them, and then, with every mass set to 25 u, melted the middle of the stack at 5000 K, held it at 3200 K for 4.5 ps, cooled it to 1400 K in 9 ps and then to 100 K, and relaxed it. r²SCAN at 500 eV (PAW, Γ point, dipole correction) then relaxed it for up to 12 steps, towards 0.12 eV/Å. Atoms tagged 0 stayed where the potentials put them, and those tagged 2 moved as one body. The undoped stacks' and crystalline oxides' values were calculated beforehand in the DFT code, with the same PAW files. A threshold shift is the vacuum step of a blank, which is the same stack with a layer of HfO₂, less this stack's.", "check_against_measurements": "This method missed its check: for six elements, differences between mean shifts were 0.32 V off, where 0.25 was allowed and predicting no change gives 0.44. That supports a large change's direction, and not its size. The other quantities are unchecked. No measured shift was compared for Ge.", "limits": "There is no silicon channel, gate metal or fixed charge, and the layer was put at the interface by hand. The potentials have no explicit long-range electrostatics. PET-MAD's energies favour large dipoles more than r²SCAN's do, so it probably exaggerates differences between layers. The slab's free faces can set its gap. The melt's height is fixed by an assumed volume for each oxide, which the added thickness mostly repeats.", "note": "This is one small glass. Its step scatters from glass to glass by 0.6 to 1.2 V, depending on the layer, so only the mean of many is a prediction. A state's shares are as the DFT code divides it among the atoms, and another division would give other shares.", "zero_of_the_shifts": "The blank only adds HfO₂ to HfO₂, which should shift nothing, yet its vacuum step lies 0.26 ± 0.05 V from that of the stack with no layer, for an unknown cause. So the zero of these shifts is unsure by about that much, and those from the blank were mostly more negative than the measured ones.", "threshold_shift_of_all_cells_V": {"mean": -0.305, "standard_error": 0.086, "cells": 127, "mean_from_the_stack_with_no_layer": -0.042}, "r2SCAN": {"vacuum_step_hafnia_less_silica_eV": -1.098, "slab_gap_eV": 4.146, "highest_filled_state_shares": {"Si": 0.02, "O": 0.96, "Hf": 0.0, "Ge": 0.0, "Mg": 0.01}, "lowest_empty_state_shares": {"Si": 0.0, "O": 0.4, "Hf": 0.6, "Ge": 0.0, "Mg": 0.0}, "threshold_shift_V": -0.984, "largest_force_left_eV_per_angstrom": 0.186, "dopants": {"Ge": {"effective_coordination_number": 3.97, "oxygen_bond_angstrom": 1.746, "share_of_its_oxygens_on_Si": 0.5, "share_of_its_oxygens_on_Hf": 0.5}, "Mg": {"effective_coordination_number": 3.88, "oxygen_bond_angstrom": 1.996, "share_of_its_oxygens_on_Si": 0.57, "share_of_its_oxygens_on_Hf": 0.78}}, "Si_O_Si_bridges": 39, "oxygens_on_one_Si": 19, "O_O_bonds": 0}, "structure_from_the_learned_potentials": {"cell_angstrom": [10.5, 10.5, 28.0], "elements": "Si Si Si O O Si O Si O O O O O Si O Si O Si O O O Si O O Si O O O O O Si Si Si O Si Si O Si O O O O Si O Si O O O O O Si Si O O O Si Si O O O Si O O Si O O O O O O O O Hf O O O Hf O O O O O O O O O O O Hf Hf O O O O Hf O Hf Hf Hf Hf Hf O O O O Hf O Hf O Hf Hf O O O O Hf O O Hf O Hf Hf Hf O O Hf Hf O Hf Hf O O O O Hf O O O O O O O O O Ge O O O Mg O Mg O O Mg O O Mg Ge Mg Mg O O", "tags": "100000100111101010100010000011111100110000011010001111111110111101101000122212212212222111111221112121211212122211211122211221112212212111221221111111111111111111", "positions_angstrom": [[1.114, 8.256, 10.752], [4.351, 6.326, 8.667], [2.448, 8.462, 7.819], [2.838, 4.144, 5.978], [7.627, 9.33, 5.121], [5.653, 1.527, 7.568], [5.14, 0.765, 8.864], [7.677, 0.293, 5.815], [6.146, 0.677, 6.249], [0.557, 0.16, 13.871], [6.335, 0.978, 12.1], [4.183, 6.319, 10.276], [1.269, 9.535, 11.78], [7.079, 5.138, 5.921], [10.332, 8.142, 13.656], [1.261, 4.443, 6.228], [2.137, 4.116, 10.373], [0.442, 7.311, 6.169], [4.101, 10.244, 10.959], [1.574, 8.473, 6.435], [0.241, 3.421, 5.427], [9.214, 2.897, 5.744], [7.818, 3.064, 11.086], [8.537, 1.519, 5.084], [8.112, 7.9, 5.751], [5.745, 7.101, 8.509], [7.882, 7.853, 7.372], [10.353, 6.924, 7.62], [0.159, 5.718, 9.872], [9.835, 1.544, 11.98], [9.856, 6.94, 9.223], [9.153, 2.27, 10.71], [7.08, 5.618, 13.597], [10.286, 3.188, 9.996], [7.291, 6.694, 8.361], [4.309, 4.074, 6.657], [7.907, 6.999, 13.331], [8.784, 8.065, 14.218], [3.362, 9.729, 8.166], [4.557, 2.524, 6.969], [8.149, 4.062, 5.359], [8.451, 0.153, 7.233], [8.473, 1.536, 8.101], [10.053, 8.181, 10.23], [3.754, 0.205, 9.436], [7.405, 5.312, 7.513], [1.725, 8.405, 9.258], [3.285, 7.091, 7.733], [7.002, 2.208, 8.171], [9.685, 7.836, 5.316], [5.411, 10.099, 11.976], [0.498, 1.656, 13.089], [8.257, 6.602, 9.605], [1.68, 7.09, 11.624], [8.844, 7.408, 15.693], [5.375, 6.596, 16.002], [1.056, 9.155, 13.348], [8.922, 1.134, 9.581], [2.286, 8.8, 14.382], [4.376, 4.826, 8.092], [2.729, 5.24, 15.087], [7.853, 4.214, 13.647], [7.573, 4.209, 18.684], [0.766, 4.312, 9.449], [0.984, 4.418, 7.848], [2.654, 1.41, 9.664], [6.144, 8.76, 11.583], [9.368, 2.627, 7.341], [6.091, 5.358, 12.312], [7.318, 6.586, 5.186], [1.026, 5.926, 5.591], [5.529, 4.662, 5.731], [0.667, 10.451, 18.254], [3.77, 6.401, 21.093], [6.258, 1.155, 22.852], [3.771, 9.901, 21.095], [5.94, 2.982, 18.701], [6.3, 6.402, 20.895], [1.053, 6.397, 20.916], [4.897, 4.707, 19.298], [6.257, 4.653, 22.85], [3.458, 1.148, 22.913], [5.065, 1.093, 19.288], [8.698, 8.149, 22.916], [1.012, 4.648, 22.872], [6.258, 8.158, 22.845], [9.027, 2.894, 21.101], [5.231, 3.043, 16.908], [6.878, 10.236, 18.576], [3.804, 9.945, 18.62], [5.489, 2.598, 14.1], [2.306, 4.517, 18.39], [2.947, 3.66, 15.389], [6.3, 9.908, 20.891], [2.309, 6.399, 22.496], [8.225, 10.084, 17.114], [0.469, 5.323, 17.673], [9.101, 8.287, 17.489], [10.145, 1.146, 21.396], [9.232, 2.792, 18.309], [7.55, 9.9, 22.48], [10.141, 1.263, 19.376], [1.054, 9.9, 20.915], [7.516, 1.667, 18.544], [3.154, 5.619, 13.63], [2.309, 2.897, 22.496], [7.479, 8.27, 18.856], [10.142, 4.646, 21.398], [10.304, 8.797, 19.037], [7.55, 6.399, 22.483], [2.309, 9.899, 22.496], [9.027, 9.897, 21.099], [4.25, 8.053, 19.256], [2.73, 9.338, 17.063], [6.302, 2.898, 20.893], [3.515, 6.166, 18.45], [7.997, 1.664, 15.192], [5.352, 9.977, 17.353], [7.55, 2.896, 22.482], [3.458, 8.149, 22.912], [4.889, 4.651, 21.376], [6.205, 3.111, 12.26], [7.278, 6.199, 18.96], [1.054, 2.893, 20.914], [3.773, 2.9, 21.097], [9.523, 0.499, 15.454], [3.953, 9.647, 15.295], [3.831, 5.971, 16.288], [4.888, 8.152, 21.374], [4.89, 1.151, 21.376], [5.893, 6.442, 17.54], [1.013, 8.15, 22.873], [8.696, 4.646, 22.914], [1.908, 2.114, 12.426], [10.143, 8.149, 21.398], [10.297, 4.227, 19.259], [10.352, 1.422, 17.028], [1.746, 6.959, 17.963], [1.014, 1.15, 22.873], [8.7, 1.145, 22.914], [9.704, 3.996, 16.737], [9.028, 6.398, 21.104], [3.456, 4.65, 22.911], [3.715, 1.057, 15.64], [2.813, 2.565, 10.981], [4.405, 3.094, 11.383], [4.974, 10.068, 13.595], [8.264, 9.618, 14.287], [1.541, 7.914, 16.149], [2.371, 0.905, 18.807], [2.197, 2.808, 19.321], [1.326, 5.808, 15.706], [0.127, 9.339, 16.477], [6.772, 0.593, 14.086], [10.454, 2.399, 14.385], [9.157, 6.352, 18.185], [5.813, 6.969, 11.214], [4.368, 2.641, 15.44], [2.917, 5.707, 11.704], [8.945, 3.426, 15.0], [5.153, 8.069, 15.493], [6.233, 5.712, 14.996]]}, "structure_after_r2SCAN": {"cell_angstrom": [10.5, 10.5, 28.0], "elements": "Si Si Si O O Si O Si O O O O O Si O Si O Si O O O Si O O Si O O O O O Si Si Si O Si Si O Si O O O O Si O Si O O O O O Si Si O O O Si Si O O O Si O O Si O O O O O O O O Hf O O O Hf O O O O O O O O O O O Hf Hf O O O O Hf O Hf Hf Hf Hf Hf O O O O Hf O Hf O Hf Hf O O O O Hf O O Hf O Hf Hf Hf O O Hf Hf O Hf Hf O O O O Hf O O O O O O O O O Ge O O O Mg O Mg O O Mg O O Mg Ge Mg Mg O O", "tags": "100000100111101010100010000011111100110000011010001111111110111101101000122212212212222111111221112121211212122211211122211221112212212111221221111111111111111111", "positions_angstrom": [[0.958, 8.548, 10.618], [4.351, 6.326, 8.667], [2.448, 8.462, 7.819], [2.838, 4.144, 5.978], [7.627, 9.33, 5.121], [5.653, 1.527, 7.568], [5.142, 0.754, 8.855], [7.677, 0.293, 5.815], [6.146, 0.677, 6.249], [0.552, -0.026, 13.74], [6.336, 0.897, 11.968], [4.025, 6.373, 10.249], [1.062, 9.843, 11.568], [7.079, 5.138, 5.921], [10.225, 8.06, 13.453], [1.261, 4.443, 6.228], [2.097, 4.113, 10.39], [0.442, 7.311, 6.169], [4.019, 10.252, 10.921], [1.574, 8.473, 6.435], [0.241, 3.421, 5.427], [9.214, 2.897, 5.744], [7.784, 3.019, 10.986], [8.537, 1.519, 5.084], [8.112, 7.9, 5.751], [5.745, 7.101, 8.509], [7.882, 7.853, 7.372], [10.353, 6.924, 7.62], [0.35, 5.847, 9.909], [9.872, 1.591, 11.916], [9.871, 6.934, 9.198], [9.158, 2.29, 10.67], [7.012, 5.512, 13.462], [10.186, 3.327, 9.958], [7.291, 6.694, 8.361], [4.309, 4.074, 6.657], [7.759, 6.932, 13.146], [8.694, 7.975, 14.018], [3.362, 9.729, 8.166], [4.557, 2.524, 6.969], [8.149, 4.062, 5.359], [8.451, 0.153, 7.233], [8.473, 1.536, 8.101], [9.95, 8.27, 10.097], [3.733, 0.236, 9.403], [7.405, 5.312, 7.513], [1.699, 8.365, 9.228], [3.285, 7.091, 7.733], [7.002, 2.208, 8.171], [9.685, 7.836, 5.316], [5.384, 10.052, 11.856], [0.56, 1.482, 13.0], [8.319, 6.502, 9.555], [1.563, 7.594, 11.803], [8.761, 7.263, 15.467], [5.214, 6.441, 15.788], [1.052, 8.934, 13.039], [8.997, 1.133, 9.549], [2.244, 8.651, 14.157], [4.376, 4.826, 8.092], [2.552, 5.139, 14.829], [7.828, 4.143, 13.48], [7.348, 4.082, 18.43], [0.763, 4.353, 9.442], [0.984, 4.418, 7.848], [2.622, 1.434, 9.569], [6.064, 8.714, 11.377], [9.368, 2.627, 7.341], [5.992, 5.246, 12.206], [7.318, 6.586, 5.186], [1.026, 5.926, 5.591], [5.529, 4.662, 5.731], [0.438, 10.293, 18.142], [3.507, 6.254, 20.845], [5.994, 1.007, 22.604], [3.507, 9.753, 20.847], [5.721, 2.847, 18.46], [6.037, 6.254, 20.648], [0.79, 6.25, 20.668], [4.633, 4.53, 19.063], [5.993, 4.505, 22.602], [3.195, 1.0, 22.665], [4.838, 0.962, 19.031], [8.434, 8.001, 22.668], [0.749, 4.5, 22.625], [5.994, 8.01, 22.598], [8.764, 2.747, 20.853], [4.98, 2.916, 16.687], [6.682, 10.104, 18.309], [3.606, 9.818, 18.37], [5.427, 2.474, 13.954], [2.093, 4.389, 18.166], [2.805, 3.554, 15.036], [6.036, 9.76, 20.644], [2.046, 6.251, 22.248], [8.061, 9.958, 16.908], [0.289, 5.195, 17.453], [8.911, 8.15, 17.265], [9.881, 0.998, 21.148], [9.014, 2.661, 18.057], [7.287, 9.752, 22.232], [9.827, 1.085, 19.155], [0.791, 9.752, 20.667], [7.294, 1.538, 18.292], [2.938, 5.595, 13.374], [2.046, 2.749, 22.248], [7.253, 8.126, 18.594], [9.878, 4.498, 21.15], [10.067, 8.587, 18.862], [7.287, 6.251, 22.235], [2.046, 9.751, 22.248], [8.763, 9.749, 20.851], [4.041, 7.928, 19.012], [2.599, 9.185, 16.814], [6.038, 2.75, 20.645], [3.341, 6.036, 18.199], [7.995, 1.572, 14.991], [5.16, 9.874, 17.07], [7.286, 2.748, 22.234], [3.194, 8.001, 22.664], [4.625, 4.503, 21.129], [6.166, 3.021, 12.142], [7.091, 6.07, 18.741], [0.791, 2.745, 20.666], [3.509, 2.752, 20.849], [9.52, 0.381, 15.246], [3.864, 9.52, 15.11], [3.653, 5.842, 16.008], [4.624, 8.005, 21.126], [4.626, 1.003, 21.128], [5.631, 6.282, 17.359], [0.75, 8.002, 22.625], [8.433, 4.498, 22.666], [1.967, 2.017, 12.376], [9.88, 8.001, 21.15], [10.067, 4.086, 19.023], [10.226, 1.282, 16.874], [1.581, 6.829, 17.694], [0.75, 1.002, 22.625], [8.436, 0.997, 22.667], [9.569, 3.859, 16.513], [8.764, 6.25, 20.856], [3.193, 4.502, 22.663], [3.506, 0.936, 15.349], [2.801, 2.542, 10.931], [4.433, 2.983, 11.193], [4.972, 9.977, 13.466], [8.184, 9.519, 14.114], [1.387, 7.809, 15.895], [2.151, 0.744, 18.637], [2.001, 2.678, 19.102], [1.144, 5.659, 15.459], [-0.02, 9.206, 16.336], [6.741, 0.502, 13.962], [10.504, 2.216, 14.306], [8.942, 6.211, 17.943], [5.613, 6.923, 11.298], [4.19, 2.506, 15.188], [2.56, 5.906, 11.538], [8.958, 3.291, 14.752], [5.063, 7.909, 15.249], [6.149, 5.551, 14.853]]}, "run_times": ["melt and quench of 2 cells with the learned potential PET-MAD, 64 runs (162 atoms): 1,965 to 5,062 s each on 4 vCPUs (AMD EPYC, Intel Xeon).", "r²SCAN relaxation, 128 runs (162 atoms): 95 to 1,274 s each on 16 vCPUs (AMD EPYC, Intel Xeon).", "HSE06 single point, 3 runs (162 atoms): 422 to 584 s each on 16 vCPUs (AMD EPYC)."]}